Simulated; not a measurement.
{"formula": "Ag", "space_group": "Fm-3m", "property": "surface energy and work function", "of": {"face": "(1 1 0)", "termination": "half a plane of Ag, with Ag at 1.45 Å beneath it as cut"}, "method": {"name": "r²SCAN on a slab", "program": "dft", "known_error": "In our r²SCAN tests, work functions were 0.2 eV too low on average and up to 0.7 (37 faces of 16 crystals), and five elements' mean surface energies within 21% of measurement; compounds' are untested."}, "notes": ["The surface stress is rough: in our test on one face of a metal, it went from 0.8 to 1.9 N/m with the mesh and the thickness.", "The cut leaves half of one plane on each side, and a face that ends in a whole plane can have very different values. The measurements needn't be of this ending.", "The cut breaks 50.4 Ag–Ag (2.90 Å) bonds per nm², for the two new faces together.", "The slab is bare and stoichiometric. A learned potential (PET-OMat) chose its cut and starting positions, from which r²SCAN relaxed it. A reconstruction may have been missed, and no other thickness was tried."], "structure": {"cell": {"a": 4.105}, "sites": [["Ag", "4a", 0, 0, 0]], "relaxed_in": "r²SCAN", "starting_structure": "a measured one from the Crystallography Open Database", "slab": {"atoms": 22, "thickness_A": 16.0, "surface_cell": {"a": 2.9, "b": 8.21, "gamma": 90.0}}}, "values": {"surface_energy_J_per_m2": 1.07, "work_function_eV": 4.14, "tensile_surface_stress_averaged_over_directions_N_per_m": 1.0, "outer_atoms_move_out_from_slab_middle_A": {"Ag": -0.17}}, "measured": ["The measured work function is 4.27 eV, by ultraviolet photoelectron spectroscopy, on a polycrystalline foil (Wei et al., arXiv:1105.2853, 2011).", "The measured work function is 4.38 eV, on the (100) face, from the secondary-electron cut-off, on a single crystal (Krajňák et al., arXiv:2312.08233, 2023).", "The measured work function is 4.1 ± 0.15 eV, on the (110) face (quoted by Patra et al., arXiv:1702.08515, 2017).", "The measured work function is 4.48 eV, on the (111) face, from the secondary-electron cut-off, on a single crystal (Krajňák et al., arXiv:2312.08233, 2023).", "A measured value depends on the face, and on how clean and flat the surface was.", "Measured on Ag (Fm-3m): mean surface energy 1.12 J/m² (solid at melting point).", "Measured on Ag (Fm-3m): mean surface energy 1.14 J/m² (crystal-vapor).", "Measured on Ag (Fm-3m): mean surface energy 1.14 J/m² (crystal-vapour).", "Measured: work function 4.52 eV (single crystal, (110) face, photoelectric).", "Measured: work function 4.5 eV (single crystal, (110) face)."], "ground_state": {"method": "r²SCAN", "program": "dft", "energy_above_hull_meV_per_atom": 0, "magnetic_order": "none"}, "notes_on_the_results": {"notes": ["Another cut of this face gives 1.06 J/m²."]}, "run_times": {"this_property": ["The learned potential PET-OMat, screening and relaxations of candidate slabs, 3 runs (at most 112 atoms): from 15 s (1 face) to 35 s (7 faces) on 16 vCPUs (AMD EPYC), summing to 77 s.", "r²SCAN relaxation in a fixed cell, 2 runs (169 k-points, cell with vacuum): 13 s (7 atoms, 2 steps) and 52 s (8 atoms, 3 steps) on 4 vCPUs (Intel Xeon).", "r²SCAN relaxation in a fixed cell, 2 runs (cell with vacuum, 3 steps): 34 s (11 atoms, 117 k-points) and 2.4 min (22 atoms, 65 k-points) on 16 vCPUs (Intel Xeon).", "r²SCAN single point, 6 runs: from 8 s (7 atoms, 361 k-points, cell with vacuum) to 71 s (11 atoms, 266 k-points, cell with vacuum) on 4 vCPUs (Intel Xeon), summing to 2.9 min.", "r²SCAN single point, 2 runs: 15 s (2 atoms, 5,985 k-points) and 55 s (22 atoms, 133 k-points, cell with vacuum) on 16 vCPUs.", "Together these used 1.7 vCPU-hours.", "These runs were for 4 cuts of its faces together."]}}